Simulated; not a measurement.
{"formula": "Ti4Ru", "space_group": "R-3m", "property": "Mössbauer parameters", "of": {"nucleus": "99Ru"}, "method": {"name": "r²SCAN", "program": "dft", "known_error": "In our tests its isomer shifts missed 11 measured ones by 0.06 mm/s on average, of a range of 1.9."}, "notes": ["The parameters are for atoms at rest. Velocities are for the γ ray of 89.4 keV. The coupling is eQVzz, for the excited level's tabulated quadrupole moment Q of +231 mb (Stone, IAEA, INDC(NDS)-0833, 2021).", "The isomer shift is against Ru metal, from the density at the nucleus by a straight line that is fitted to the measured shifts of 11 sites. Four of those are complex ions, which we calculated in salts of our own choice. We haven't compared this nucleus's calculated couplings with measured ones."], "values": {"sites": {"Ru": {"isomer_shift_mm_per_s": 0.18, "quadrupole_coupling_mm_per_s": 0.18, "Vzz_1e21_V_per_m2": 2.33, "asymmetry": 0, "Vzz_axis": "along c (towards a neighbouring Ti)"}}}, "structure": {"cell": {"a": 4.46, "c": 13.868}, "sites": [["Ti", "6c", 0, 0, 0.1814], ["Ti", "6c", 0, 0, 0.3974], ["Ru", "3a", 0, 0, 0]], "relaxed_in": "r²SCAN", "starting_structure": "a guess, made by putting other elements into another crystal's structure, and relaxing or resizing it with learned potentials"}, "ground_state": {"method": "r²SCAN", "program": "dft", "energy_above_hull_meV_per_atom": 0, "magnetic_order": "none"}, "notes_on_the_results": {"notes": ["By Löwdin's projections, Ru's d orbitals hold 7.45 electrons, and dxy + dx²−y² − (dxz + dyz)/2 − dz² is +0.03, with z along the axis of Vzz. These counts move charge from anions to cations, so they compare only between sites with like neighbours, and to about 0.03 electron. A positive imbalance makes Vzz more positive, but uneven p orbitals, which aren't counted, often outweigh it."]}, "run_times": {"this_property": ["r²SCAN single point with electric field gradients (5 atoms, 5,400 k-points): 10 s on 16 vCPUs (AMD EPYC).", "r²SCAN single point with electric field gradients (5 atoms, 14×14×14 k-mesh): 18 s on 4 vCPUs (AMD EPYC).", "r²SCAN single point (5 atoms, 11×11×11 k-mesh): 12 s on 4 vCPUs (AMD EPYC).", "Together these used 4.7 vCPU-minutes."]}}